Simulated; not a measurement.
{"formula": "Bi2Te2S", "space_group": "R-3m", "property": "large polarons", "method": {"name": "r²SCAN+rVV10, by Fröhlich's model and Feynman's solution of it, from the band masses, the Born charges and the vibrations at Γ, with the response to a field in r²SCAN", "program": "dft", "known_error": "In our tests on six simple semiconductors and halides, the electrons' coupling lay within 20% of the value that follows from measurements in five (listed by Devreese, arXiv:cond-mat/0004497) and was half of it in CuCl (whose measured phonon we took from memory), and holes, edges of d or f bands and compounds of Pb, Bi or Po weren't tested."}, "notes": ["Spin–orbit coupling is left out. Where the edge is made of the p, d or f levels of Bi or Te, it can change a mass severalfold, and the other values change with the mass.", "Masses are in electron masses, at the polar phonons' energy from each band edge, and α is the Fröhlich coupling. The model leaves out short-range forces, which can trap a carrier whatever its α.", "The remaining notes are on the crystal's structure and ground state.", "The ground state's two gaps alone don't show whether spin–orbit coupling has inverted the bands.", "Without spin–orbit coupling, the gap in r²SCAN+rVV10 of a compound of Pb, Bi or Po can be far wider than the real one, as it is in PbTe and Bi₂Te₃.", "With spin–orbit coupling a gap in r²SCAN+rVV10 is usually too narrow, unless the bands are inverted, so it needn't be nearer the real one than the gap without."], "caution": "Some of these results are doubtful; see the notes after them.", "values": {"electron_frohlich_coupling": 0.328, "electron_polaron_binding_meV": 6.8, "electron_polaron_mass_m_e": 0.12, "hole_frohlich_coupling": 0.458, "hole_polaron_binding_meV": 9.5, "hole_polaron_mass_m_e": 0.24, "mean_longitudinal_polar_phonon_meV": 21}, "structure": {"cell": {"a": 4.256, "c": 30.54}, "sites": [["Bi", "6c", 0, 0, 0.3901], ["Te", "6c", 0, 0, 0.2185], ["S", "3a", 0, 0, 0]], "relaxed_in": "r²SCAN+rVV10", "starting_structure": "a measured one from the Crystallography Open Database"}, "ground_state": {"method": "r²SCAN+rVV10", "program": "dft", "energy_above_hull_meV_per_atom": 0, "magnetic_order": "none"}, "notes_on_the_results": {"notes": ["ε∞ is 17.80 and ε₀ is 60.0, and 1/ε∞ − 1/ε₀, as a mean over directions, is 0.0375. The longitudinal polar modes that screen most lie between 14 and 28 meV.", "Electrons, at Γ: the conductivity mass is 0.11, and α uses ⟨√m⟩² = 0.11. Summed over the polar modes, α is 0.33, and with a mean phonon of 21 meV the length √(ħ/2mω) is 40.2 Å. The polaron is bound by 6.8 meV, and its mass is 0.12.", "Holes, at Γ: the conductivity mass is 0.22, and α uses ⟨√m⟩² = 0.22. Summed over the polar modes, α is 0.46, and with a mean phonon of 21 meV the length √(ħ/2mω) is 28.8 Å. The polaron is bound by 9.5 meV, and its mass is 0.24.", "With so narrow a calculated gap, ε∞ and a light band's mass can be far off, and the polarons' values with them.", "Spin–orbit coupling more than halves the gap in r²SCAN+rVV10, so these values, which leave it out, may be far off.", "The remaining notes are on the crystal's structure and ground state.", "Learned potentials relaxed some other structures of this formula and put them higher, and DFT didn't calculate them, so one may still be lower."]}, "run_times": {"this_property": ["r²SCAN+rVV10 finite-difference Γ-point phonons with their ground state (5 atoms, 338 k-points): 2.9 min on 16 vCPUs (Intel Xeon).", "r²SCAN DFPT permittivity and Born charges with their ground state (5 atoms, 338 k-points, 3,136-point k-mesh for the field's response in a reduced basis): 10 min on 16 vCPUs (AMD EPYC).", "r²SCAN+rVV10 single point with band energies (5 atoms, 169 k-points, bands at 56 k-points): 10 s on 4 vCPUs (Intel Xeon).", "Together these used 3.6 vCPU-hours."]}}